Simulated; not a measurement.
{"formula": "Pd8GaSn2", "space_group": "Immm", "property": "Bader charges", "method": {"name": "r²SCAN, with Bader's analysis of the density", "program": "our DFT code", "known_error": "In our tests on over 100 crystals, our DFT code's and VASP's mean charges of an element differed by 0.01 e in the median, and by about 0.3 e at most, in perchlorates, where our DFT code's match a calculation with all the electrons."}, "notes": ["Sites are numbered by element in the order of the structure's list, and are given only where an element's atoms differ by 0.05 e or more.", "A Bader charge is not an oxidation state: in a salt it's usually smaller, and in an alloy it also counts how the atoms share the space.", "Our own script averages the atoms' charges, and gives any maximum of the density on a bond between two like atoms of a non-metal or metalloid to those atoms.", "Electrons between the atoms, as in an electride, count as an atom's unless the density has a maximum there.", "The values leave out spin–orbit coupling."], "structure": {"cell": {"a": 4.126, "b": 7.349, "c": 11.8}, "sites": [["Pd", "4g", 0, 0.2964, 0], ["Pd", "4i", 0, 0, 0.1416], ["Pd", "8l", 0, 0.2355, 0.3415], ["Ga", "2b", 0, 0.5, 0.5], ["Sn", "4j", 0.5, 0, 0.3153]], "relaxed_in": "r²SCAN", "starting_structure": "a calculated one from the Alexandria database"}, "values": {"mean_charges_e": {"Pd": -0.29, "Ga": 0.66, "Sn": 0.83}, "charges_of_unlike_sites_e": {"Pd1": -0.26, "Pd2": -0.27, "Pd3": -0.32}, "mean_basin_volumes_Å3": {"Pd": 17.0, "Ga": 12.2, "Sn": 15.5}}, "ground_state": {"method": "r²SCAN", "program": "our DFT code", "energy_above_hull_meV_per_atom": 60, "magnetic_order": "none"}, "run_times": {"this_property": ["Our DFT code, r²SCAN single point with Bader charges (11 atoms, 540 k-points): 54 s on 4 vCPUs (Intel Xeon)."]}}